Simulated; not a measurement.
{"formula": "Ba5Ga2As6", "space_group": "Pbam", "property": "orbital make-up of the electronic states", "method": {"name": "r²SCAN+rVV10, with Löwdin's projections of the states", "program": "our DFT code", "known_error": "In our tests on 61 crystals, our DFT code and VASP agreed within 0.05 eV on a centre and 1 point on a share nine times in ten, but another choice of orbitals often changes a share by 10 to 60% of itself, and typically moves a centre by 0.1 eV, or by 0.3 for an early metal's d and 0.7 for a metal's p."}, "notes": ["Our DFT code projects the states on free atoms' orbitals, made orthogonal by Löwdin's method, and our own script averages over energy, so counts and shares are approximate.", "A shell's centre is the mean energy of the middle 80% of its filled states, over all its element's atoms, and its marks are the means around their 10% and 90% points. Its count includes its share of the bonds, so a formally empty shell has one too.", "Energies are from the Fermi level, and states are counted down to −17 eV. A shell may have gaps between its marks, so its centre is a mean and needn't be a level. Weight in a distant band can pull a mark far out, and the centre too.", "Densities of states are of both spins, and are converged to about 5%, except beside narrow peaks and in dips. Those at the Fermi level are averaged over about 0.1 eV, so beside a steep edge they take in its tail.", "The rest of the states lies in shells that aren't named, such as most elements' outer s, or in no orbital, as between the atoms. Most metals' empty p shells aren't projected on, so their neighbours' counts and shares take in part of that weight.", "The empty d shell of Ba is projected on for the shares, and not for the counts.", "The d shell of Ba is wide enough to take in part of the neighbours' states, so its weight at the Fermi level can be too high.", "These states are calculated without spin–orbit coupling, which would split Ba 5p."], "caution": "The crystal's structure or ground state is in some doubt; see the notes after the results.", "values": {"filled_shells": {"Ba 5p": {"electrons_per_atom": 6.0, "centre_eV": -13.49, "lower_mark_eV": -14.1, "upper_mark_eV": -12.4}, "Ga 4s": {"electrons_per_atom": 1.2, "centre_eV": -6.73, "lower_mark_eV": -10.9, "upper_mark_eV": -4.9}, "Ga 4p": {"electrons_per_atom": 2.0, "centre_eV": null, "lower_mark_eV": null, "upper_mark_eV": -1.8}, "As 4s": {"electrons_per_atom": 1.7, "centre_eV": -10.16, "lower_mark_eV": -12.3, "upper_mark_eV": -7.4}, "As 4p": {"electrons_per_atom": 4.3, "centre_eV": -2.0, "lower_mark_eV": -5.0, "upper_mark_eV": -0.8}}, "states_at_the_fermi_level_per_eV_per_atom": 0.048, "mean_states_per_eV_per_atom_in_ranges_from_the_fermi_level": {"−1.5 to 0 eV": 0.57, "−0.3 to 0 eV": 0.1, "0 to 0.3 eV": 0.054, "0 to 1.5 eV": 0.24}, "shares_at_the_fermi_level_percent": {"As 4p": 61, "Ba 5d": 21, "Ga 4s": 6, "As 4s": 3, "Ga 4p": 3, "the rest": 5}, "states_at_the_fermi_level_per_eV_per_atom_of_its_element": {"Ba 5d": 0.027, "Ga 4s": 0.019, "Ga 4p": 0.01, "As 4s": 0.004, "As 4p": 0.064}}, "structure": {"cell": {"a": 12.716, "b": 14.354, "c": 4.387}, "sites": [["Ba", "2a", 0, 0, 0], ["Ba", "4g", 0.0821, 0.2577, 0], ["Ba", "4g", 0.1739, 0.5141, 0], ["Ga", "4h", 0.1832, 0.7088, 0.5], ["As", "4g", 0.1643, 0.8041, 0], ["As", "4h", 0.0045, 0.4136, 0.5], ["As", "4h", 0.161, 0.1029, 0.5]], "relaxed_in": "r²SCAN+rVV10", "starting_structure": "a calculated one from the Alexandria database"}, "ground_state": {"method": "r²SCAN+rVV10", "program": "our DFT code", "energy_above_hull_meV_per_atom": 57, "magnetic_order": "none"}, "notes_on_the_results": {"notes": ["Part of Ga 4p lies far down, among the s bands, which pull its lower mark down to −11.3 eV, and can pull its centre too, which comes out at −4.36 eV, so neither is given as a value.", "Within 1.5 eV of the Fermi level the density of states, per eV and atom and averaged over about 0.1 eV, is highest (1.07) at −1.35 eV. It stays above half of that from −2.78 to −0.68 eV, which reaches beyond those 1.5 eV. Within 1.5 eV of the Fermi level it is lowest (0.033) at +0.05 eV.", "The remaining notes are on the crystal's structure and ground state.", "The ground state's bands, in r²SCAN+rVV10, touch or overlap only slightly, and that functional can close a real gap."]}, "run_times": {"this_property": ["Our DFT code, r²SCAN+rVV10 single point with density of states, 2 runs (26 atoms, 72 k-points, 450-point k-mesh for the density of states): 2.8 to 2.9 min each on 16 vCPUs (AMD EPYC).", "Of these, the runs added for the analysis of the shells (methods run: r²SCAN+rVV10) used 46 vCPU-minutes.", "Of these, the runs added for the analysis of the Fermi level (methods run: r²SCAN+rVV10) used 45 vCPU-minutes.", "A calculation may also rest on runs that weren't added for it."]}}